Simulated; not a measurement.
{"formula": "HoZnSn2", "space_group": "P4/nmm", "property": "orbital make-up of the electronic states", "method": {"name": "r²SCAN, with Löwdin's projections of the states", "program": "our DFT code", "known_error": "In our tests on 61 crystals, our DFT code and VASP agreed within 0.05 eV on a centre and 1 point on a share nine times in ten, but another choice of orbitals often changes a share by 10 to 60% of itself, and typically moves a centre by 0.1 eV, or by 0.3 for an early metal's d and 0.7 for a metal's p."}, "notes": ["Our DFT code projects the states on free atoms' orbitals, made orthogonal by Löwdin's method, and our own script averages over energy, so counts and shares are approximate.", "A shell's centre is the mean energy of the middle 80% of its filled states, over all its element's atoms, and its marks are the means around their 10% and 90% points. Its count includes its share of the bonds, so a formally empty shell has one too.", "In our tests against measurement (in arXiv:1505.05245 and arXiv:2007.11150), r²SCAN put the d states of Zn and Cd 1.6 to 3.2 eV too high.", "Energies are from the Fermi level, and states are counted down to −17 eV. A shell may have gaps between its marks, so its centre is a mean and needn't be a level. Weight in a distant band can pull a mark far out, and the centre too.", "Densities of states are of both spins, and are converged to about 5%, except beside narrow peaks and in dips. Those at the Fermi level are averaged over about 0.1 eV, so beside a steep edge they take in its tail.", "The rest of the states lies in shells that aren't named, such as most elements' outer s, or in no orbital, as between the atoms. Most metals' empty p shells aren't projected on, so their neighbours' counts and shares take in part of that weight.", "The d shell of Ho is wide enough to take in part of the neighbours' states, so its weight in the filled states and at the Fermi level can be too high.", "These states are calculated without spin–orbit coupling, which would split Sn 5p.", "The remaining notes are on the crystal's structure and ground state.", "Ho is calculated as trivalent, with its 4f electrons held in the core, so their moment and levels are left out. Its PAW file is pslibrary's, regenerated with an added f projector that was set by agreement with VASP.", "r²SCAN puts grey tin, the reference for Sn, about 0.1 eV per atom too far below white tin, the metal (against the real difference in Mehl et al., arXiv:2010.07168). So a metal's formation energy can be about 0.1 eV too high for each Sn atom, as our fit to measured intermetallics also finds, with a wide scatter. That changes its energy above the hull only where elemental Sn is a competing phase.", "The ground state's values with spin–orbit coupling are our DFT code's without it, plus the changes that VASP finds in r²SCAN, since our DFT code can't add it with our PAW files that hold 4f electrons in the core."], "structure": {"origin_choice": 2, "cell": {"a": 4.317, "c": 9.805}, "sites": [["Ho", "2c", 0.25, 0.25, 0.2493], ["Zn", "2a", 0.75, 0.25, 0], ["Sn", "2b", 0.75, 0.25, 0.5], ["Sn", "2c", 0.25, 0.25, 0.8202]], "relaxed_in": "r²SCAN", "starting_structure": "a calculated one from the Materials Project"}, "values": {"filled_shells": {"Ho 5d": {"electrons_per_atom": 2.5, "centre_eV": -2.41, "lower_mark_eV": -7.2, "upper_mark_eV": -0.4}, "Zn 3d": {"electrons_per_atom": 10.0, "centre_eV": -7.78, "lower_mark_eV": -8.1, "upper_mark_eV": -7.4}, "Sn 5s": {"electrons_per_atom": 1.5, "centre_eV": -7.4, "lower_mark_eV": -9.7, "upper_mark_eV": -3.2}, "Sn 5p": {"electrons_per_atom": 2.9, "centre_eV": -2.79, "lower_mark_eV": -6.8, "upper_mark_eV": -0.7}}, "states_at_the_fermi_level_per_eV_per_atom": 0.38, "mean_states_per_eV_per_atom_in_ranges_from_the_fermi_level": {"−1.5 to 0 eV": 0.47, "−0.3 to 0 eV": 0.41, "0 to 0.3 eV": 0.34, "0 to 1.5 eV": 0.27}, "shares_at_the_fermi_level_percent": {"Sn 5p": 44, "Ho 5d": 40, "Sn 5s": 5, "Zn 3d": 1, "the rest": 10}, "states_at_the_fermi_level_per_eV_per_atom_of_its_element": {"Ho 5d": 0.61, "Zn 3d": 0.01, "Sn 5s": 0.041, "Sn 5p": 0.34}}, "ground_state": {"method": "r²SCAN", "program": "our DFT code", "energy_above_hull_meV_per_atom": 29, "magnetic_order_without_4f_moments": "none"}, "notes_on_the_results": {"notes": ["Within 1.5 eV of the Fermi level the density of states, per eV and atom and averaged over about 0.1 eV, is highest (0.54) at the lower end of that range. Within 1.5 eV of the Fermi level it is lowest (0.21) at +0.75 eV."]}, "run_times": {"this_property": ["Our DFT code, r²SCAN single point with density of states (8 atoms, 256 k-points, 1,575-point k-mesh for the density of states): 15 s on 16 vCPUs (AMD EPYC)."]}}